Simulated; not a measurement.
{"formula": "CsScIn2Br6", "space_group": "P2_1/c", "property": "Bader charges", "method": {"name": "r²SCAN+rVV10, with Bader's analysis of the density", "program": "our DFT code", "known_error": "In our tests on over 100 crystals, our DFT code's and VASP's mean charges of an element differed by 0.01 e in the median, and by about 0.3 e at most, in perchlorates, where our DFT code's match a calculation with all the electrons."}, "notes": ["A Bader charge is not an oxidation state: in a salt it's usually smaller, and in an alloy it also counts how the atoms share the space.", "Our own script averages the atoms' charges, and gives any maximum of the density on a bond between two like atoms of a non-metal or metalloid to those atoms.", "The remaining notes are on the crystal's structure and ground state.", "The gap of a halide in r²SCAN+rVV10 is typically 25 to 35% too narrow, by our tests."], "structure": {"cell": {"a": 7.202, "b": 9.307, "c": 12.167, "beta": 121.15}, "sites": [["Cs", "2a", 0, 0, 0], ["Sc", "2d", 0.5, 0, 0.5], ["In", "4e", 0.2142, 0.0481, 0.7376], ["Br", "4e", 0.166, 0.1449, 0.4822], ["Br", "4e", 0.2294, 0.7079, 0.8599], ["Br", "4e", 0.4459, 0.1325, 0.2933]], "relaxed_in": "r²SCAN+rVV10", "starting_structure": "a calculated one from the Alexandria database"}, "values": {"mean_charges_e": {"Cs": 0.86, "Sc": 1.92, "In": 0.72, "Br": -0.7}, "mean_basin_volumes_Å3": {"Cs": 41.1, "Sc": 10.4, "In": 32.6, "Br": 37.9}}, "ground_state": {"method": "r²SCAN+rVV10", "program": "our DFT code", "energy_above_hull_meV_per_atom": 43, "magnetic_order": "none"}, "run_times": {"this_property": ["Our DFT code, r²SCAN+rVV10 single point with Bader charges (20 atoms, 60 k-points): 36 s on 16 vCPUs (Intel Xeon)."]}}